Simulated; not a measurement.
{"formula": "YBiSe3", "space_group": "P2_1/m", "property": "point defect", "of": {"defect": "interstitial Se"}, "method": {"name": "r²SCAN+rVV10 supercell at one k-point, searched from several starting structures in PBEsol, corrected for its size, and set against HSE06's band edges", "program": "VASP 6.6.1, with our DFT code for the band edges and the permittivity, and pydefect 0.10.1 for the correction"}, "notes": ["Charges from +4 to −2 were calculated, in a supercell of 50 atoms whose images lie 10.9 Å apart. There, at one mean-value k-point, away from Γ, VASP relaxed 23 defect structures with PBEsol, and then, with r²SCAN+rVV10, the best at each charge that the defect held. A relaxation stops, often at its first step in the second functional, once it is predicted to gain under 4 meV more in the first or 8 meV in the second, and that gain is counted. One that runs out of steps may have up to 50 meV left. The size correction (after Kumagai and Oba) uses a static permittivity of 12 to 38 by axis.", "Each charge's spin was chosen at a k-point that splits degenerate levels, and in PBEsol unless another came close there, so a higher one may be the true one. Only its likeliest places were calculated, so a lower one may have been missed. Only the nearest neighbours are listed, so longer bonds may be left out.", "The remaining notes are on the crystal's structure and ground state.", "Without spin–orbit coupling, the gap in r²SCAN+rVV10 of a compound of Pb, Bi or Po can be far wider than the real one, as it is in PbTe and Bi₂Te₃.", "With spin–orbit coupling a gap in r²SCAN+rVV10 is usually too narrow, so it needn't be nearer the real one than the gap without."], "caution": "Some of these results are doubtful; see the notes after them.", "values": {"host_band_gap_eV": 1.92, "stable_charges": [4, 2, 0, -2], "further_charges_may_be_stable": true, "transition_levels": [{"charges": "+4/+2", "above_valence_band_eV": 0.25, "below_conduction_band_eV": 1.67}, {"charges": "+2/0", "above_valence_band_eV": 0.4, "below_conduction_band_eV": 1.52}, {"charges": "0/-2", "above_valence_band_eV": 1.4, "below_conduction_band_eV": 0.52}], "formation_energy_with_fermi_level_at_valence_band_top_eV": {"+4": -0.07, "+3": 0.23, "+2": 0.43, "+1": 0.84, "0": 1.24, "-1": 3.11, "-2": 4.04}, "formation_energy_with_fermi_level_in_mid_gap_eV": 1.24, "growth_for_these_energies": {"favours_the_defect": "most", "chemical_potentials_from_elements_at_0_K_eV": {"Se": -0.23}, "in_equilibrium_with": ["the phases into which the crystal would decompose, in its place", "solid Y₂Se₃ from the Materials Project", "solid Y₈Se₁₅ (structure by analogy)"]}, "opposite_growth": {"chemical_potentials_from_elements_at_0_K_eV": {"Se": -0.73}, "in_equilibrium_with": ["the phases into which the crystal would decompose, in its place", "elemental Bi", "solid Bi₂Se₃ from the Materials Project"], "adds_to_formation_energy_eV": 0.5}, "capture_of_a_carrier": {"charge_before": -1, "captures": "electron", "zero_phonon_line_eV": 0.98, "relaxation_energy_eV": 0.81, "mean_phonon_energy_meV": 14, "huang_rhys_factor": 59.1, "classical_barrier_to_nonradiative_capture_eV": 0.01, "emission_peak_if_radiative_eV": null, "emission_width_at_300_K_eV": null}}, "structure": {"cell": {"a": 7.117, "b": 4.118, "c": 10.389, "beta": 100.81}, "sites": [["Y", "2e", 0.235, 0.25, 0.4784], ["Bi", "2e", 0.3505, 0.25, 0.8555], ["Se", "2e", 0.5559, 0.25, 0.3531], ["Se", "2e", 0.748, 0.25, -0.0154], ["Se", "2e", 0.9761, 0.25, 0.6638]], "relaxed_in": "r²SCAN+rVV10", "starting_structure": "a calculated one from the Alexandria database"}, "ground_state": {"method": "r²SCAN+rVV10", "program": "our DFT code", "energy_above_hull_meV_per_atom": 36, "magnetic_order": "none"}, "notes_on_the_results": {"notes": ["Aligned by the mean electrostatic potential, HSE06's valence-band top lies 0.17 eV below r²SCAN+rVV10's, and its conduction-band bottom 0.11 eV above r²SCAN+rVV10's, whose gap is 1.64 eV with the supercell's settings. These values leave out spin–orbit coupling, which narrows the ground state's gap by 0.78 eV. Unless it is said below, a deep level stays put while those edges move, so its depth changes by that edge's shift.", "The level (+4/+2) takes more than one electron at once, but there the charge +3 lies 0.05 eV higher, so near that a negative U isn't shown. The level (+2/0) takes more than one electron at once, but there the charge +1 lies 0.01 eV higher, so near that a negative U isn't shown. The level (0/−2) takes more than one electron at once (negative U), and there the charge −1 lies 0.47 eV higher.", "At a charge of −2, it has 3 Bi at 2.89 to 2.94 Å, 1 Y at 3.00 Å and 3 Se at 3.13 Å. At a charge of 0, it has 1 Se at 2.41 Å and 1 Bi at 2.77 Å, and one Se atom has moved 1.2 Å away from it. At a charge of +2, it has 4 Se at 2.61 to 2.84 Å and 1 Y at 3.03 Å. At a charge of +4, it has 3 Se at 2.42 to 2.51 Å.", "These energies put the crystal 36 meV per atom above its competing phases of other formulas, so it is taken as level with them, which narrows the chemical potentials' range or fixes them. From its element at 0 K, whatever else that would form, it costs 0.23 eV less.", "At a charge of −1 the defect can capture an electron from the conduction-band bottom, which frees 0.98 eV. The atoms then move, by 13.0 amu^½ Å in mass-weighted distance, and give 0.81 eV to phonons, so the emission peaks at 0.18 eV. Of that relaxation, 0.22 eV is the correction for the cell's size, mostly for the ions' polarisation beyond it. The motion and its forces are only those within the cell. By the forces that set off that motion, the phonons' mean energy is 14 meV, and so the Huang–Rhys factor is 59. That makes the band 0.25 eV wide at half its height in the cold, and 0.49 eV at 300 K. The two states' parabolas cross 0.01 eV up, which is the classical barrier to capture without light. Any error in HSE06's gap passes into these energies. This capture is at the level (−1/−2), 0.94 eV above the valence-band top and 0.98 eV below the conduction-band bottom. That isn't among the levels above, since the state at a charge of −1 misses being stable by 0.47 eV where it comes nearest. In that state, with one unpaired electron and 61% of the atoms' spin on two Se, it has 3 Se at 2.68 to 3.16 Å, 1 Y at 2.85 Å and 2 Bi at 2.95 to 3.00 Å. Stiff modes rule the phonons' mean energy, so the Huang–Rhys factor is a lower bound. By these energies so much of what the capture frees goes to phonons that it would hardly give light, so its peak and width are only for information. In our tests in GaN, this method's emission peaks were 0.15 to 0.9 eV too low.", "That near the valence-band top, and at so high a charge, (+4/+2) may not lie in the gap at all, given the error of the correction for the cell's size. The search stops at a charge of +4, though the defect has more electrons to lose. So a level may be missing, and the formation energy too high where the Fermi level is low.", "With the Fermi level less than 0.02 eV above the valence-band top its energy is below zero, so it would form until it had pushed the Fermi level back."], "on_the_method": {"known_error": "This sort of defect wasn't checked systematically, but donors' levels deeper than 0.1 eV were 0.4 eV from measured ones on average, and anion vacancies' 0.6 eV; formation energies were 0.5 eV off for Schottky and Frenkel pairs, nearly all in halides, and a like calculation of neutral oxygen vacancies was 0.8 eV off."}}, "run_times": {"this_property": ["Our DFT code, r²SCAN single point, 2 runs (10 atoms): 10 s (36 k-points) and 18 s (144 k-points) on 4 vCPUs (AMD EPYC).", "Our DFT code, r²SCAN single point with band energies (10 atoms, 36 k-points, bands at 89 k-points): 8 s on 16 vCPUs (AMD EPYC).", "Our DFT code, r²SCAN single point with band energies, 2 runs (10 atoms, 36 k-points): 14 s (bands at 19 k-points) and 16 s (bands at 41 k-points) on 4 vCPUs (AMD EPYC).", "Our DFT code, HSE06 single point with band energies (10 atoms, 36 k-points, bands at 5 k-points): 2.4 min on 16 vCPUs (AMD EPYC).", "Our DFT code, r²SCAN single point with band energies (10 atoms, 72 k-points, bands at 4 k-points): 16 s on 4 vCPUs (AMD EPYC).", "Our DFT code, r²SCAN DFPT Γ-point phonons, permittivity and Born charges with their ground state (10 atoms, 48 k-points, further k-points of its own for the field's response): 1.7 min on 16 vCPUs (AMD EPYC).", "pydefect, finite-size charge corrections, 29 runs: 2 to 7 s each on 4 vCPUs (AMD EPYC), summing to 92 s.", "Its runs, timed or not, include those on the perfect crystal, and any on an element, but not those behind its hull of competing phases."]}}